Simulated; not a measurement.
{"formula": "GdSbTe3", "space_group": "R3m", "property": "orbital make-up of the electronic states", "method": {"name": "r²SCAN+rVV10, with Löwdin's projections of the states", "program": "our DFT code", "known_error": "In our tests on 61 crystals, our DFT code and VASP agreed within 0.05 eV on a centre and 1 point on a share nine times in ten, but another choice of orbitals often changes a share by 10 to 60% of itself, and typically moves a centre by 0.1 eV, or by 0.3 for an early metal's d and 0.7 for a metal's p."}, "notes": ["Our DFT code projects the states on free atoms' orbitals, made orthogonal by Löwdin's method, and our own script averages over energy, so counts and shares are approximate.", "A shell's centre is the mean energy of the middle 80% of its filled states, over all its element's atoms, and its marks are the means around their 10% and 90% points. Its count includes its share of the bonds, so a formally empty shell has one too.", "r²SCAN puts Gd's filled 4f states about 3 eV too high, and its empty ones too low.", "Energies are from the valence-band top, and states are counted down to −12 eV, or −17 for Gd 5d, Sb 5s, Sb 5p, Te 5s and Te 5p. A shell may have gaps between its marks, so its centre is a mean and needn't be a level. Weight in a distant band can pull a mark far out, and the centre too.", "The shares of the highest filled and the lowest empty state are means over any states that are degenerate with them. Those within 0.3 eV can differ, since a flatter band nearby can outweigh that state.", "The rest of the states lies in shells that aren't named, such as most elements' outer s, or in no orbital, as between the atoms. Most metals' empty p shells aren't projected on, so their neighbours' counts and shares take in part of that weight.", "The d shell of Gd is wide enough to take in part of the neighbours' states, so its weight in the filled states can be too high.", "These states are calculated without spin–orbit coupling, which would split Gd 4f, Sb 5p and Te 5p, and could mix or swap the make-up of the band edges.", "The remaining notes are on the crystal's structure and ground state.", "Without spin–orbit coupling, a narrow gap in r²SCAN+rVV10 of a compound of Sb, Te, Hg or Tl can be too wide as well as too narrow.", "With spin–orbit coupling a gap in r²SCAN+rVV10 is usually too narrow, so it needn't be nearer the real one than the gap without.", "r²SCAN+rVV10 can choose the wrong magnetic order, or give one to a crystal that really has none."], "caution": "The crystal's structure or ground state is in some doubt; see the notes after the results.", "values": {"filled_shells": {"Gd 5d": {"electrons_per_atom": 2.0, "centre_eV": null, "lower_mark_eV": null, "upper_mark_eV": -0.9}, "Gd 4f": {"electrons_per_atom": 7.1, "centre_eV": -5.24, "lower_mark_eV": -5.3, "upper_mark_eV": -5.2}, "Sb 5s": {"electrons_per_atom": 1.9, "centre_eV": -8.95, "lower_mark_eV": -12.4, "upper_mark_eV": -2.2}, "Sb 5p": {"electrons_per_atom": 2.7, "centre_eV": null, "lower_mark_eV": null, "upper_mark_eV": -1.7}, "Te 5s": {"electrons_per_atom": 1.8, "centre_eV": -10.79, "lower_mark_eV": -12.2, "upper_mark_eV": -7.9}, "Te 5p": {"electrons_per_atom": 4.4, "centre_eV": -2.27, "lower_mark_eV": -4.5, "upper_mark_eV": -0.9}}, "shares_within_0.3_eV_of_the_valence_band_top_percent": {"Te 5p": 75, "Sb 5s": 10, "Gd 5d": 5, "Sb 5p": 3, "Gd 4f": 2, "Te 5s": 1, "the rest": 3}, "shares_within_0.3_eV_of_the_conduction_band_bottom_percent": {"Sb 5p": 46, "Te 5p": 22, "Gd 5d": 16, "Te 5s": 5, "Gd 4f": 4, "the rest": 6}, "shares_of_the_highest_filled_state_percent": {"Te 5p": 70, "Sb 5s": 12, "Gd 5d": 5, "Sb 5p": 5, "Te 5s": 2, "Gd 4f": 2, "the rest": 4}, "shares_of_the_lowest_empty_state_percent": {"Sb 5p": 58, "Te 5p": 22, "Te 5s": 9, "Gd 4f": 4, "Gd 5d": 3, "the rest": 4}}, "structure": {"cell": {"a": 4.332, "c": 31.125}, "sites": [["Gd", "3a", 0, 0, 0], ["Sb", "3a", 0, 0, 0.2027], ["Te", "3a", 0, 0, 0.3872], ["Te", "3a", 0, 0, 0.6035], ["Te", "3a", 0, 0, 0.8172]], "relaxed_in": "r²SCAN+rVV10", "starting_structure": "a calculated one, made by putting other elements into a structure from the Materials Project or the Crystallography Open Database and relaxing it with the learned potential PET-OMat"}, "ground_state": {"method": "r²SCAN+rVV10", "program": "our DFT code", "energy_above_hull_meV_per_atom": 36, "magnetic_order": "antiferromagnetic", "kind_of_order_is_decided_in_this_method": false}, "notes_on_the_results": {"notes": ["Part of Gd 5d lies far down, among the s bands, which pull its lower mark down to −9.3 eV, and can pull its centre too, which comes out at −2.61 eV, so neither is given as a value.", "Part of Sb 5p lies far down, among the s bands, which pull its lower mark down to −8.9 eV, and can pull its centre too, which comes out at −3.87 eV, so neither is given as a value.", "The remaining notes are on the crystal's structure and ground state.", "The magnetic order is undecided, since the lowest states are too close to rank with confidence.", "The ground state's band edges weren't searched for again with spin–orbit coupling, so its gap with that may be too wide."]}, "run_times": {"this_property": ["Our DFT code, r²SCAN+rVV10 single point with density of states (20 atoms, 4×4×4 k-mesh, 392-point k-mesh for the density of states, spin-polarised): 7.6 min on 16 vCPUs (Intel Xeon)."]}}